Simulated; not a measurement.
{"formula": "Mg2IBr3", "space_group": "P-3m1", "property": "one free layer's structure and bands, and the energy to peel it off the crystal", "method": {"name": "r²SCAN+rVV10, with HSE06 for the gap that is marked so", "program": "dft", "known_error": "In our tests its exfoliation energies lay within the wide scatter of measurements for three crystals and 35% under the one measurement for a fourth, the gaps of 11 monolayers were on average a fifth narrower than tunnelling spectra give on a substrate (which itself narrows them), and the ionisation energies of three dichalcogenides were within 0.15 eV of the usual values on a substrate, so that with the narrow gaps their affinities came out 0.4 to 0.6 eV too large, while wide-gap BN's ionisation energy was 1.5 eV too small. Those tests were all without HSE06."}, "notes": ["The layer's other figures leave out spin–orbit coupling.", "The shortest contact between the crystal's layers is I–Br.", "The layer was relaxed with about 14 Å of vacuum between its images, keeping its symmetry, and wasn't tested for distortions or unstable vibrations. Its cell is converged to about 0.3% by its stress, with any steps made between relaxations in fixed cells.", "The space group and the ground state are the bulk crystal's, as are the sizes of the errors in the later notes, though their warnings about the method hold for the layer too.", "The remaining notes are on the crystal's structure and ground state.", "The gap of a halide in r²SCAN+rVV10 is typically 25 to 35% too narrow, by our tests.", "With spin–orbit coupling a gap in r²SCAN+rVV10 is usually too narrow, so it needn't be nearer the real one than the gap without."], "caution": "Some of these results are doubtful; see the notes after them.", "structure": {"free_layer": {"layer_group_in_its_standard_setting": "p-3m1", "cell": {"a": 7.815, "b": 7.815, "gamma": 120.0}, "columns": ["element", "x", "y", "height_Å"], "atoms": [["Mg", 0.0, 0.0, 0.0], ["Mg", 0.0, 0.5, 0.0], ["Mg", 0.5, 0.0, 0.0], ["Mg", 0.5, 0.5, 0.0], ["I", 0.3333, 0.6667, -1.801], ["I", 0.6667, 0.3333, 1.801], ["Br", 0.3352, 0.1676, -1.456], ["Br", 0.8324, 0.1676, -1.456], ["Br", 0.8324, 0.6648, -1.456], ["Br", 0.1676, 0.3352, 1.456], ["Br", 0.1676, 0.8324, 1.456], ["Br", 0.6648, 0.8324, 1.456]], "relaxed_in": "r²SCAN+rVV10"}, "bulk_crystal": {"cell": {"a": 7.815, "c": 6.526}, "sites": [["Mg", "1a", 0, 0, 0], ["Mg", "3e", 0.5, 0, 0], ["I", "2d", "1/3", "2/3", 0.2723], ["Br", "6i", 0.1668, 0.8332, 0.7756]], "relaxed_in": "r²SCAN+rVV10", "starting_structure": "a calculated one from the Alexandria database"}}, "values": {"exfoliation_energy_meV_per_Å2": 11.0, "exfoliation_energy_meV_per_atom": 48, "layer_band_gap_eV": 5.24, "layer_gap_is_direct": true, "layer_valence_top_at": "Γ", "layer_conduction_bottom_at": "Γ", "layer_band_gap_hse06_eV": 5.57, "layer_band_gap_with_spin_orbit_eV": 4.99, "layer_ionisation_energy_eV": 7.27, "layer_electron_affinity_eV": 2.03, "layer_magnetic_order": "none", "layer_thickness_between_outermost_nuclei_Å": 3.6, "layer_strain_when_freed_percent": 0.0, "layer_spacing_in_the_crystal_Å": 6.53, "shortest_contact_between_layers_Å": 3.98}, "ground_state": {"method": "r²SCAN+rVV10", "program": "dft", "energy_above_hull_meV_per_atom": 10, "magnetic_order": "none"}, "notes_on_the_results": {"notes": ["Where the edges lie is less sure than the gap, since other valleys may come close.", "In HSE06, by the DFT code, at the same positions and without spin–orbit coupling, the layer's gap is 5.57 eV, direct or nearly so. The crystal's gap in HSE06 is 5.26 eV.", "In the DFT code's r²SCAN+rVV10, the layer's gap is 4.99 eV with spin–orbit coupling and 5.24 eV without."]}, "run_times": {"this_property": ["r²SCAN+rVV10 single point, 10 runs (12 atoms): from 10 s (45 k-points) to 18 s (9 k-points, cell with vacuum) on 4 vCPUs (Intel Xeon), summing to 2.2 min.", "r²SCAN+rVV10 relaxation in a fixed cell (12 atoms, 9 k-points, cell with vacuum, 4 steps): 30 s on 4 vCPUs (Intel Xeon).", "r²SCAN+rVV10 single point with band energies, 4 runs (12 atoms, 9 k-points, cell with vacuum): from 10 s to 30 s (both of those: bands at 37 k-points) on 16 vCPUs, summing to 68 s.", "HSE06 single point with band energies (12 atoms, 9 k-points, bands at 3 k-points, cell with vacuum): 22 s on 32 vCPUs (Intel Xeon).", "HSE06 single point with band energies (12 atoms, 18 k-points, bands at 1 k-point): 11 s on 16 vCPUs (Intel Xeon).", "r²SCAN+rVV10+SOC single point with band energies, 2 runs (12 atoms, 9 k-points, cell with vacuum): 19 s (bands at 9 k-points) and 29 s (with a search for the band edges over many further k-points) on 16 vCPUs (Intel Xeon).", "Together these used 57 vCPU-minutes."]}}